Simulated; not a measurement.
{"series": "On surfaces of HfF₄, a metal atom takes 3 C₂H₅ in exchange for the surface's halide", "what_changes": "the face or the site", "about": "These values are gathered from the members' own records, and the series may have further members that aren't given here. A pair of members is compared in the methods that have both. The methods disagree on it if two put it in opposite orders, each by more than any stated margin, and it's otherwise too close to tell if one is within that margin. Signs are counted likewise. A percentage is null where the mean size is within the margin. Agreement between methods doesn't show that they're right.", "quantities": [{"quantity": "the energy to take up the last ligand from its acid, in eV", "methods_and_checks": ["A model of a step in thermal atomic layer etching. Materials and reagents are varied systematically, so this pair needn't be a known or workable etch. Each value is the energy of its equation's right side less the left, so a large positive one is a very unfavourable step. What isn't in square brackets is a gas. Each gas is the one written molecule, though some would condense or form dimers, as those of Al and Ga do strongly. Plane-wave PAW DFT, with no zero-point terms. Learned potentials proposed the structures, r²SCAN+rVV10 converged them, and any other method is a single point on those. RPBE has no dispersion term, so can put a state that dispersion binds, as it does a large adsorbed molecule, far too high. This sort missed our check against the temperatures at which chlorosilanes and TiCl₄ begin to etch fluoride powders, which tests only an order. Over 17 cases, the energy of an atom's whole removal from one flat face in r²SCAN+rVV10 put 28 of 38 like pairs (74%) in the measured order, where the mark was 75% and chance gives 50%. Those cases rest on seven slabs, and no other ligand or sort of surface was tested. With two or more ligands on the atom, one search alone can miss a far lower form. "], "members": [{"member": "HfF₄(-111)", "note": "[Hf with 2 C₂H₅] + C₂H₆ → [Hf with 3 C₂H₅] + HF. With 2 C₂H₅, a form with a ligand on a neighbouring atom may lie lower. With 3 C₂H₅, a form with a ligand on a neighbouring atom may lie lower. This slab ends otherwise than ZrF₄'s of the same face, with two terminal F on the site for one, so their difference isn't the element's.", "r²SCAN+rVV10": 3.01, "HSE06-D3(BJ)": 2.83, "rev-vdW-DF2": 2.89, "RPBE": 3.12, "ωB97M-V": 3.0}, {"member": "HfF₄(100)", "note": "[Hf with 2 C₂H₅] + C₂H₆ → [Hf with 3 C₂H₅] + HF. With 2 C₂H₅, a form with a ligand on a neighbouring atom may lie lower. With 3 C₂H₅, a form with a ligand on a neighbouring atom may lie lower.", "r²SCAN+rVV10": 3.15, "HSE06-D3(BJ)": 2.97, "rev-vdW-DF2": 3.01, "ωB97M-V": 3.07}, {"member": "HfF₄(100) with one added HfF₄ unit", "note": "[Hf with 2 C₂H₅] + C₂H₆ → [Hf with 3 C₂H₅] + HF. It starts from a rebuilt surface, 0.09 eV below the prepared one in r²SCAN+rVV10, in which the Hf atom has 6 F as neighbours. HSE06-D3(BJ), rev-vdW-DF2 and above all RPBE put the prepared surface below the rebuilt one, which shifts their values wherever only one side is rebuilt. With 2 C₂H₅, a form with a ligand on a neighbouring atom may lie lower. With 3 C₂H₅, a form with a ligand on a neighbouring atom may lie lower. With 3 C₂H₅, a ligand is mainly bonded to a neighbouring Hf atom.", "r²SCAN+rVV10": 2.69, "HSE06-D3(BJ)": 2.49, "rev-vdW-DF2": 2.58, "ωB97M-V": 2.66}, {"member": "amorphous HfF₄", "note": "[Hf with 2 C₂H₅] + C₂H₆ → [Hf with 3 C₂H₅] + HF. With 2 C₂H₅, a form with a ligand on a neighbouring atom may lie lower. With 3 C₂H₅, a form with a ligand on a neighbouring atom may lie lower. Its own record lists a doubt.", "r²SCAN+rVV10": 2.95, "HSE06-D3(BJ)": 2.91, "rev-vdW-DF2": 2.92, "RPBE": 3.52}]}, {"quantity": "the energy for the atom to leave with its ligands, in eV", "methods_and_checks": ["A model of a step in thermal atomic layer etching. Materials and reagents are varied systematically, so this pair needn't be a known or workable etch. Each value is the energy of its equation's right side less the left, so a large positive one is a very unfavourable step. What isn't in square brackets is a gas. Each gas is the one written molecule, though some would condense or form dimers, as those of Al and Ga do strongly. Plane-wave PAW DFT, with no zero-point terms. Learned potentials proposed the structures, r²SCAN+rVV10 converged them, and any other method is a single point on those. RPBE has no dispersion term, so can put a state that dispersion binds, as it does a large adsorbed molecule, far too high. This sort missed our check against the temperatures at which chlorosilanes and TiCl₄ begin to etch fluoride powders, which tests only an order. Over 17 cases, the energy of an atom's whole removal from one flat face in r²SCAN+rVV10 put 28 of 38 like pairs (74%) in the measured order, where the mark was 75% and chance gives 50%. Those cases rest on seven slabs, and no other ligand or sort of surface was tested. With two or more ligands on the atom, one search alone can miss a far lower form. "], "members": [{"member": "HfF₄(-111)", "note": "[Hf with 3 C₂H₅] → [vacancy] + HfF(C₂H₅)₃. With 3 C₂H₅, a form with a ligand on a neighbouring atom may lie lower. This slab ends otherwise than ZrF₄'s of the same face, with two terminal F on the site for one, so their difference isn't the element's.", "r²SCAN+rVV10": 2.61, "HSE06-D3(BJ)": 2.55, "rev-vdW-DF2": 2.0, "RPBE": 0.12, "ωB97M-V": 2.61}, {"member": "HfF₄(100)", "note": "[Hf with 3 C₂H₅] → [vacancy] + HfF(C₂H₅)₃. With 3 C₂H₅, a form with a ligand on a neighbouring atom may lie lower.", "r²SCAN+rVV10": 3.0, "HSE06-D3(BJ)": 2.61, "rev-vdW-DF2": 1.99, "RPBE": -1.0, "ωB97M-V": 3.1}, {"member": "HfF₄(100) with one added HfF₄ unit", "note": "[Hf with 3 C₂H₅] → [vacancy] + HfF(C₂H₅)₃. It starts from a rebuilt surface, 0.09 eV below the prepared one in r²SCAN+rVV10, in which the Hf atom has 6 F as neighbours. HSE06-D3(BJ), rev-vdW-DF2 and above all RPBE put the prepared surface below the rebuilt one, which shifts their values wherever only one side is rebuilt. With 3 C₂H₅, a form with a ligand on a neighbouring atom may lie lower. With 3 C₂H₅, a ligand is mainly bonded to a neighbouring Hf atom.", "r²SCAN+rVV10": 2.35, "HSE06-D3(BJ)": 2.02, "rev-vdW-DF2": 1.59, "ωB97M-V": 2.37}, {"member": "amorphous HfF₄", "note": "[Hf with 3 C₂H₅] → [vacancy] + HfF(C₂H₅)₃. With 3 C₂H₅, a form with a ligand on a neighbouring atom may lie lower. Its own record lists a doubt.", "r²SCAN+rVV10": 2.79, "HSE06-D3(BJ)": 2.51, "rev-vdW-DF2": 1.98, "ωB97M-V": 2.91}]}, {"quantity": "the energy of the whole removal from this site, in eV", "methods_and_checks": ["A model of a step in thermal atomic layer etching. Materials and reagents are varied systematically, so this pair needn't be a known or workable etch. Each value is the energy of its equation's right side less the left, so a large positive one is a very unfavourable step. What isn't in square brackets is a gas. Each gas is the one written molecule, though some would condense or form dimers, as those of Al and Ga do strongly. Plane-wave PAW DFT, with no zero-point terms. Learned potentials proposed the structures, r²SCAN+rVV10 converged them, and any other method is a single point on those. RPBE has no dispersion term, so can put a state that dispersion binds, as it does a large adsorbed molecule, far too high. This sort missed our check against the temperatures at which chlorosilanes and TiCl₄ begin to etch fluoride powders, which tests only an order. Over 17 cases, the energy of an atom's whole removal from one flat face in r²SCAN+rVV10 put 28 of 38 like pairs (74%) in the measured order, where the mark was 75% and chance gives 50%. Those cases rest on seven slabs, and no other ligand or sort of surface was tested. With two or more ligands on the atom, one search alone can miss a far lower form. "], "members": [{"member": "HfF₄(-111)", "note": "[surface] + 3 C₂H₆ → [vacancy] + HfF(C₂H₅)₃ + 3 HF. This slab ends otherwise than ZrF₄'s of the same face, with two terminal F on the site for one, so their difference isn't the element's.", "r²SCAN+rVV10": 10.43, "HSE06-D3(BJ)": 9.93, "rev-vdW-DF2": 9.63, "RPBE": 8.64, "ωB97M-V": 10.27}, {"member": "HfF₄(100)", "note": "[surface] + 3 C₂H₆ → [vacancy] + HfF(C₂H₅)₃ + 3 HF.", "r²SCAN+rVV10": 11.12, "HSE06-D3(BJ)": 10.36, "rev-vdW-DF2": 9.98, "RPBE": 8.28, "ωB97M-V": 11.0}, {"member": "HfF₄(100) with one added HfF₄ unit", "note": "[surface] + 3 C₂H₆ → [vacancy] + HfF(C₂H₅)₃ + 3 HF. It starts from a rebuilt surface, 0.09 eV below the prepared one in r²SCAN+rVV10, in which the Hf atom has 6 F as neighbours. HSE06-D3(BJ), rev-vdW-DF2 and above all RPBE put the prepared surface below the rebuilt one, which shifts their values wherever only one side is rebuilt.", "r²SCAN+rVV10": 9.68, "HSE06-D3(BJ)": 8.74, "rev-vdW-DF2": 8.55, "RPBE": 6.69, "ωB97M-V": 9.58}, {"member": "amorphous HfF₄", "note": "[surface] + 3 C₂H₆ → [vacancy] + HfF(C₂H₅)₃ + 3 HF. Its own record lists a doubt.", "r²SCAN+rVV10": 10.46, "HSE06-D3(BJ)": 9.86, "rev-vdW-DF2": 9.51, "RPBE": 8.19, "ωB97M-V": 10.37}], "agreement": {"margin": 0.03, "all methods but RPBE": {"on_each_member's_sign": {"agree": 4, "disagree": 0}, "on_each_pair's_order": {"agree": 5, "disagree": 1}}, "all methods": {"on_each_member's_sign": {"agree": 4, "disagree": 0}, "on_each_pair's_order": {"agree": 4, "disagree": 2}}, "HSE06-D3(BJ) against r²SCAN+rVV10": {"on_each_member's_sign": {"agree": 4, "disagree": 0}, "on_each_pair's_order": {"agree": 5, "disagree": 0, "too_close_to_tell": 1}, "mean_difference": -0.7, "mean_absolute_difference_as_percent_of_the_mean_size": 6.7, "mean_absolute_difference_in_changes_between_members_as_percent_of_their_mean_size": 34.0}, "rev-vdW-DF2 against r²SCAN+rVV10": {"on_each_member's_sign": {"agree": 4, "disagree": 0}, "on_each_pair's_order": {"agree": 5, "disagree": 0, "too_close_to_tell": 1}, "mean_difference": -1.0, "mean_absolute_difference_as_percent_of_the_mean_size": 9.6, "mean_absolute_difference_in_changes_between_members_as_percent_of_their_mean_size": 27.6}, "ωB97M-V against r²SCAN+rVV10": {"on_each_member's_sign": {"agree": 4, "disagree": 0}, "on_each_pair's_order": {"agree": 5, "disagree": 0, "too_close_to_tell": 1}, "mean_difference": -0.118, "mean_absolute_difference_as_percent_of_the_mean_size": 1.1, "mean_absolute_difference_in_changes_between_members_as_percent_of_their_mean_size": 5.3}, "RPBE against r²SCAN+rVV10": {"on_each_member's_sign": {"agree": 4, "disagree": 0}, "on_each_pair's_order": {"agree": 4, "disagree": 1, "too_close_to_tell": 1}, "mean_difference": -2.47, "mean_absolute_difference_as_percent_of_the_mean_size": 23.7, "mean_absolute_difference_in_changes_between_members_as_percent_of_their_mean_size": 95.9}}}, {"quantity": "the energy to take up the last ligand from another reagent, in eV", "methods_and_checks": ["A model of a step in thermal atomic layer etching. Materials and reagents are varied systematically, so this pair needn't be a known or workable etch. Each value is the energy of its equation's right side less the left, so a large positive one is a very unfavourable step. What isn't in square brackets is a gas. Each gas is the one written molecule, though some would condense or form dimers, as those of Al and Ga do strongly. Plane-wave PAW DFT, with no zero-point terms. Learned potentials proposed the structures, r²SCAN+rVV10 converged them, and any other method is a single point on those. RPBE has no dispersion term, so can put a state that dispersion binds, as it does a large adsorbed molecule, far too high. This sort missed our check against the temperatures at which chlorosilanes and TiCl₄ begin to etch fluoride powders, which tests only an order. Over 17 cases, the energy of an atom's whole removal from one flat face in r²SCAN+rVV10 put 28 of 38 like pairs (74%) in the measured order, where the mark was 75% and chance gives 50%. Those cases rest on seven slabs, and no other ligand or sort of surface was tested. With two or more ligands on the atom, one search alone can miss a far lower form. "], "members": [{"member": "HfF₄(-111)", "note": "[Hf with 2 C₂H₅] + Zn(C₂H₅)₂ → [Hf with 3 C₂H₅] + ZnF(C₂H₅). With 2 C₂H₅, a form with a ligand on a neighbouring atom may lie lower. With 3 C₂H₅, a form with a ligand on a neighbouring atom may lie lower. This slab ends otherwise than ZrF₄'s of the same face, with two terminal F on the site for one, so their difference isn't the element's.", "r²SCAN+rVV10": 1.69, "HSE06-D3(BJ)": 1.61, "rev-vdW-DF2": 1.62, "RPBE": 1.84, "ωB97M-V": 1.74}, {"member": "HfF₄(100)", "note": "[Hf with 2 C₂H₅] + Zn(C₂H₅)₂ → [Hf with 3 C₂H₅] + ZnF(C₂H₅). With 2 C₂H₅, a form with a ligand on a neighbouring atom may lie lower. With 3 C₂H₅, a form with a ligand on a neighbouring atom may lie lower.", "r²SCAN+rVV10": 1.83, "HSE06-D3(BJ)": 1.75, "rev-vdW-DF2": 1.74, "ωB97M-V": 1.81}, {"member": "HfF₄(100) with one added HfF₄ unit", "note": "[Hf with 2 C₂H₅] + Zn(C₂H₅)₂ → [Hf with 3 C₂H₅] + ZnF(C₂H₅). It starts from a rebuilt surface, 0.09 eV below the prepared one in r²SCAN+rVV10, in which the Hf atom has 6 F as neighbours. HSE06-D3(BJ), rev-vdW-DF2 and above all RPBE put the prepared surface below the rebuilt one, which shifts their values wherever only one side is rebuilt. With 2 C₂H₅, a form with a ligand on a neighbouring atom may lie lower. With 3 C₂H₅, a form with a ligand on a neighbouring atom may lie lower. With 3 C₂H₅, a ligand is mainly bonded to a neighbouring Hf atom.", "r²SCAN+rVV10": 1.38, "HSE06-D3(BJ)": 1.27, "rev-vdW-DF2": 1.32, "ωB97M-V": 1.39}, {"member": "amorphous HfF₄", "note": "[Hf with 2 C₂H₅] + Zn(C₂H₅)₂ → [Hf with 3 C₂H₅] + ZnF(C₂H₅). With 2 C₂H₅, a form with a ligand on a neighbouring atom may lie lower. With 3 C₂H₅, a form with a ligand on a neighbouring atom may lie lower. Its own record lists a doubt.", "r²SCAN+rVV10": 1.63, "HSE06-D3(BJ)": 1.69, "RPBE": 2.24, "ωB97M-V": 1.58}]}, {"quantity": "the energy of the whole removal from this site by that reagent, in eV", "methods_and_checks": ["A model of a step in thermal atomic layer etching. Materials and reagents are varied systematically, so this pair needn't be a known or workable etch. Each value is the energy of its equation's right side less the left, so a large positive one is a very unfavourable step. What isn't in square brackets is a gas. Each gas is the one written molecule, though some would condense or form dimers, as those of Al and Ga do strongly. Plane-wave PAW DFT, with no zero-point terms. Learned potentials proposed the structures, r²SCAN+rVV10 converged them, and any other method is a single point on those. RPBE has no dispersion term, so can put a state that dispersion binds, as it does a large adsorbed molecule, far too high. This sort missed our check against the temperatures at which chlorosilanes and TiCl₄ begin to etch fluoride powders, which tests only an order. Over 17 cases, the energy of an atom's whole removal from one flat face in r²SCAN+rVV10 put 28 of 38 like pairs (74%) in the measured order, where the mark was 75% and chance gives 50%. Those cases rest on seven slabs, and no other ligand or sort of surface was tested. With two or more ligands on the atom, one search alone can miss a far lower form. "], "members": [{"member": "HfF₄(-111)", "note": "[surface] + 3 Zn(C₂H₅)₂ → [vacancy] + HfF(C₂H₅)₃ + 3 ZnF(C₂H₅). This slab ends otherwise than ZrF₄'s of the same face, with two terminal F on the site for one, so their difference isn't the element's.", "r²SCAN+rVV10": 6.47, "HSE06-D3(BJ)": 6.28, "rev-vdW-DF2": 5.83, "RPBE": 4.79, "ωB97M-V": 6.48}, {"member": "HfF₄(100)", "note": "[surface] + 3 Zn(C₂H₅)₂ → [vacancy] + HfF(C₂H₅)₃ + 3 ZnF(C₂H₅).", "r²SCAN+rVV10": 7.16, "HSE06-D3(BJ)": 6.71, "rev-vdW-DF2": 6.18, "RPBE": 4.43, "ωB97M-V": 7.22}, {"member": "HfF₄(100) with one added HfF₄ unit", "note": "[surface] + 3 Zn(C₂H₅)₂ → [vacancy] + HfF(C₂H₅)₃ + 3 ZnF(C₂H₅). It starts from a rebuilt surface, 0.09 eV below the prepared one in r²SCAN+rVV10, in which the Hf atom has 6 F as neighbours. HSE06-D3(BJ), rev-vdW-DF2 and above all RPBE put the prepared surface below the rebuilt one, which shifts their values wherever only one side is rebuilt.", "r²SCAN+rVV10": 5.72, "HSE06-D3(BJ)": 5.09, "rev-vdW-DF2": 4.75, "ωB97M-V": 5.8}, {"member": "amorphous HfF₄", "note": "[surface] + 3 Zn(C₂H₅)₂ → [vacancy] + HfF(C₂H₅)₃ + 3 ZnF(C₂H₅). Its own record lists a doubt.", "r²SCAN+rVV10": 6.51, "HSE06-D3(BJ)": 6.21, "rev-vdW-DF2": 5.71, "RPBE": 4.34, "ωB97M-V": 6.59}]}]}